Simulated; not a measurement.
{"formula": "Pd4Pt3Au", "space_group": "C2/m", "property": "plasma frequency and Fermi velocity", "method": {"name": "r²SCAN", "program": "The DFT code and BoltzTraP2 26.3.1", "known_error": "In our tests on 28 metals, its plasma frequencies missed the measured ones by 13% in the median and were mostly too high, most of all in the magnets Fe and FeSn, at 1.7 and 2.6 times the measured."}, "notes": ["BoltzTraP2 interpolated the bands from 10918 irreducible k-points. The sums over the Fermi surface are at 300 K, without spin–orbit coupling. The plasma frequency is Drude's, unscreened. All electrons are taken to have one mean free path λ, which isn't calculated. Correlations that make electrons heavier are left out.", "These are the figures of the magnetic order that is given, and can change much with that order."], "caution": "Some of these results are doubtful; see the notes after them.", "structure": {"cell": {"a": 8.855, "b": 3.924, "c": 7.9, "beta": 116.42}, "sites": [["Pd", "4i", 0.2474, 0, 0.8753], ["Pd", "4i", 0.2504, 0, 0.3738], ["Pt", "2a", 0, 0, 0], ["Pt", "4i", 0.4981, 0, 0.7571], ["Au", "2c", 0, 0, 0.5]], "relaxed_in": "r²SCAN", "starting_structure": "a calculated one from the Alexandria database"}, "values": {"plasma_frequency_eV": 4.68, "rms_fermi_velocity_1e5_m_per_s": 3.0, "resistivity_times_mean_free_path_1e-16_ohm_m2": 8.8, "lowest_plasma_frequency_eV": 4.46, "highest_plasma_frequency_eV": 4.95, "resistivity_times_mean_free_path_along_best_axis_1e-16_ohm_m2": 7.96, "resistivity_times_mean_free_path_along_worst_axis_1e-16_ohm_m2": 9.62, "spin_polarisation_of_current_percent": 25}, "ground_state": {"method": "r²SCAN", "program": "dft", "energy_above_hull_meV_per_atom": 32, "magnetic_order": "ferromagnetic", "kind_of_order_is_decided_in_this_method": false}, "notes_on_the_results": {"notes": ["The plasma frequency is 4.95 eV along b, 4.60 at 2° from [10−1] and 4.46 at 9° from [101], with a root mean square of 4.68.", "The resistivity times λ is 7.96 × 10⁻¹⁶ Ω m² along b, 8.96 along [10−1] and 9.62 at 9° from [101], with a harmonic mean of 8.80.", "The mean plasma frequency is 3.70 eV for the majority spin and 2.86 eV for the minority spin, which add in squares. In these sums the two spins have 0.42 and 1.00 states per eV and atom, with root-mean-square velocities of 4.37 and 2.19 × 10⁵ m/s. With one relaxation time, the current's spin polarisation is 25%, in favour of the majority spin.", "These figures aren't quite converged: between the two densest k-meshes that were used, the lowest, the middle and the highest plasma frequency differ by 0.13, 0.14 and 0.15 eV, and their root mean square by 3%.", "The remaining notes are on the crystal's structure and ground state.", "The magnetic order is undecided, since the lowest states are too close to rank with confidence. DFT often gives a metal weak moments that the real one lacks, so this one's may not be real.", "The moments vanish in a run with spin–orbit coupling, so the magnetic order that is given may exist only without it."]}, "run_times": {"this_property": ["r²SCAN single point with band energies, 41 runs (8 atoms, 800 k-points, spin-polarised): from 30 s (bands at 163 k-points) to 65 s (bands at 475 k-points) on 16 vCPUs (AMD EPYC), summing to 31 min.", "BoltzTraP2, band interpolation and Boltzmann transport, 3 runs (8 atoms): from 16 s (20 bands, 163 irreducible k-points) to 39 s (21 bands, 1,363 irreducible k-points) on 4 vCPUs (AMD EPYC), summing to 77 s.", "BoltzTraP2, band interpolation and Boltzmann transport, 2 runs (8 atoms, 21 bands): 80 s (3,727 irreducible k-points) and 7.6 min (10,918 irreducible k-points) on 32 vCPUs (AMD EPYC).", "Together these used 13 vCPU-hours."]}}